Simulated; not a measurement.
{"formula": "MoFe4Ru", "space_group": "F-43m", "property": "optical response and colour of a metal", "method": {"name": "r²SCAN", "program": "dft", "known_error": "In our tests on 21 metals, its reflectance near 633 nm missed the measured one by 4 percentage points in the median, but by 19 to 28 in copper, TiN and AuAl₂, and in an earlier test by 38 in VN."}, "notes": ["The spectrum is that of independent particles, without local fields or spin–orbit coupling. The free electrons' damping isn't calculated, but taken as 0.1 eV. The transitions between bands are smeared by 0.1 eV, and their lifetimes, which would smooth peaks and dips, are left out.", "A reflectance is a flat surface's at normal incidence, and the colour is that of its mirror reflection in daylight. They and ε are means over polarisations. The film is free-standing and has that mean ε, and the sunlight is AM1.5G. The sphere is far smaller than the wavelength, and a value for a range is a mean over photon energy.", "These are the figures of the magnetic order that is given, and can change much with that order. The plasma energy and colour can be far off if the moments are false.", "The lowest plasmon is taken as the first energy at which ε₁ rises through zero with an ε₂ under 2, or under 5 if that zero is sharp. The strongest peak of energy loss can lie far higher. Over 8 eV ε₁ often grazes zero, so the plasmon can be many eV wide, and another zero could have counted. Its energy hasn't been tested against measurement.", "The remaining notes are on the crystal's structure and ground state.", "r²SCAN puts the magnetic metals Cr, Fe and Co too low in energy beside many of their compounds, so one that has been made can seem unstable, most of all where that element is among its competing phases.", "r²SCAN can give a metal moments that are too large, or that the real one lacks, and can choose the wrong order."], "caution": "The crystal's structure or ground state is in some doubt; see the notes after the results.", "values": {"unscreened_plasma_energy_of_free_electrons_eV": 3.07, "lowest_plasmon_eV": 9.7, "interband_onset_eV": null, "reflectance_percent": {"450 nm": 60, "550 nm": 61, "633 nm": 65, "650 nm": 65}, "permittivity_at_633_nm": {"ε1": -3.6, "ε2": 37}, "interband_ε2": {"0.5 eV": 99, "0.75 eV": 60, "1 eV": 37, "1.25 eV": 40, "1.5 eV": 45, "2 eV": 35, "3 eV": 20, "5 eV": 9.5}, "plasmonic_quality_−ε1/ε2_at_633_nm": 0.1, "colour_CIELAB": {"L*": 83, "a*": 1, "b*": 1, "C*": 1}, "sunlight_absorbed_by_an_opaque_piece_percent": 37, "daylight_through_a_10_nm_film_percent": 13, "absorption_of_a_small_sphere_in_water_um2_per_um3": {"400 to 700 nm": 9.7, "700 to 1350 nm": 3.1}, "mean_interband_ε2_from_800_to_2500_nm": 51}, "structure": {"cell": {"a": 6.713}, "sites": [["Mo", "4a", 0, 0, 0], ["Fe", "16e", 0.625, 0.625, 0.625], ["Ru", "4c", 0.25, 0.25, 0.25]], "relaxed_in": "r²SCAN", "starting_structure": "a calculated one from the Alexandria database"}, "ground_state": {"method": "r²SCAN", "program": "dft", "energy_above_hull_meV_per_atom": 150, "magnetic_order": "ferrimagnetic"}, "notes_on_the_results": {"notes": ["The mean ε₁ first rises through zero at 0.97 eV, but with an ε₂ of 40 that is too damped to count as a plasmon. The lowest zero that is sharp, or has little loss, is the plasmon at 9.70 eV.", "Up to 8 eV, the mean ε₂ of the transitions between bands has a local peak of 47 at 1.6 eV. It is already over 1 at 0.3 eV, the lowest energy that is looked at, so no onset is given. A clear window, in which it stays under 1 just above the plasmon, is looked for only where the plasmon lies under 5 eV.", "The absorption of a small sphere of it in water has no strong, clear peak between 0.5 and 5 eV, but rises to 42 μm² per μm³ by 5 eV. The sphere's plasmon needs ε₁ near −3.5 and a small ε₂.", "The remaining notes are on the crystal's structure and ground state.", "The ground state leaves out spin–orbit coupling, which is strong on Ru, and can change or remove the moments, and with them the order and any gap."]}, "run_times": {"this_property": ["r²SCAN single point with independent-particle optics (6 atoms, 11×11×11 k-mesh, 108 bands, k·p interpolation between the k-points, spin-polarised): 98 s on 4 vCPUs (AMD EPYC)."]}}